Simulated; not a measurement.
{"formula": "CrSeS", "space_group": "P-3m1", "property": "one free layer's structure and bands, and the energy to peel it off the crystal", "method": {"name": "r²SCAN+rVV10", "program": "dft", "known_error": "Layers with moments or a Hubbard U are all but untested against measurement, and in our tests of r²SCAN+rVV10 on others its exfoliation energies lay within the wide scatter of measurements for three crystals and 35% under the one measurement for a fourth, the gaps of 11 monolayers were on average a fifth narrower than tunnelling spectra give on a substrate (which itself narrows them), and the ionisation energies of three dichalcogenides were within 0.15 eV of the usual values on a substrate, so that with the narrow gaps their affinities came out 0.4 to 0.6 eV too large, while wide-gap BN's ionisation energy was 1.5 eV too small."}, "notes": ["The gap is called direct or indirect in the zone of the layer's magnetic cell.", "X lies along the layer's a, and Y along its b.", "Here k is in the reciprocal vectors of the layer's cell.", "The layer is polar, so its ionisation energies and affinities are for its lower face and then its upper one, by the heights in its structure.", "The layer's values leave out spin–orbit coupling.", "The free layer keeps the order of spins that it has within the crystal, and no other was tried.", "The crystal's spins or orbitals distort it. The bulk structure given here averages that out, but the layer keeps it, and its strain and contacts are counted from the distorted crystal.", "The shortest contact between the crystal's layers is S–S.", "The layer was relaxed with about 14 Å of vacuum between its images, keeping its symmetry, and wasn't tested for distortions or unstable vibrations. Its cell is converged to about 0.3% by its stress, with any steps made between relaxations in fixed cells.", "The space group and the ground state are the bulk crystal's, as are the sizes of the errors in the later notes, though their warnings about the method hold for the layer too.", "The remaining notes are on the crystal's structure and ground state.", "Without a U, the gap in r²SCAN+rVV10 of a compound with moments on an open d shell can be several times too narrow.", "r²SCAN+rVV10 can choose the wrong magnetic order, or give one to a crystal that really has none."], "caution": "Some of these results are doubtful; see the notes after them.", "structure": {"free_layer": {"layer_group_in_its_standard_setting": "cm11", "cell": {"a": 5.522, "b": 6.453, "gamma": 90.0}, "columns": ["element", "x", "y", "height_Å", "moment_within_its_sphere_μB"], "atoms": [["Cr", 0.0819, 0.0, 0.109, 1.91], ["Cr", 0.0819, 0.5, 0.109, -1.91], ["Cr", 0.5819, 0.25, 0.109, 1.91], ["Cr", 0.5819, 0.75, 0.109, -1.91], ["Se", 0.4171, 0.0, -1.514, -0.07], ["Se", 0.4171, 0.5, -1.514, 0.07], ["Se", 0.9171, 0.25, -1.514, -0.07], ["Se", 0.9171, 0.75, -1.514, 0.07], ["S", 0.4162, 0.0, 1.514, -0.05], ["S", 0.4162, 0.5, 1.514, 0.05], ["S", 0.9162, 0.25, 1.514, -0.05], ["S", 0.9162, 0.75, 1.514, 0.05]], "relaxed_in": "r²SCAN+rVV10"}, "bulk_crystal": {"cell": {"a": 3.214, "c": 12.527}, "sites": [["Cr", "2c", 0, 0, 0.2341], ["Se", "2d", "1/3", "2/3", 0.3635], ["S", "2d", "1/3", "2/3", 0.1224]], "relaxed_in": "r²SCAN+rVV10", "starting_structure": "a calculated one from the Open Quantum Materials Database"}}, "values": {"exfoliation_energy_meV_per_Å2": 20.8, "exfoliation_energy_meV_per_atom": 62, "exfoliation_energy_from_a_better_stacking_meV_per_Å2": 21.6, "layer_band_gap_eV": 0.62, "layer_gap_is_direct": null, "layer_least_direct_gap_eV": 0.72, "layer_least_direct_gap_at": "a point near k = (0.41, 0.22)", "layer_ionisation_energy_eV": [5.81, 6.5], "layer_electron_affinity_eV": [5.19, 5.88], "layer_step_in_vacuum_level_eV": 0.69, "layer_magnetic_order": "antiferromagnetic", "layer_thickness_between_outermost_nuclei_Å": 3.03, "layer_strain_when_freed_percent": -0.2, "layer_spacing_in_the_crystal_Å": 6.26, "shortest_contact_between_layers_Å": 3.58}, "ground_state": {"method": "r²SCAN+rVV10", "program": "dft", "energy_above_hull_meV_per_atom": 205, "magnetic_order": "antiferromagnetic", "kind_of_order_is_decided_in_this_method": false}, "notes_on_the_results": {"notes": ["By an estimate from runs of rigid layers, the crystal would gain 0.8 meV/Å² by sliding its layers to another stacking.", "The layer's gap comes out indirect, with its valence top at a point 0.5 of the way from Γ to X and its conduction bottom at a point near k = (0.37, 0.48), but by under 0.1 eV, too little for the method to settle.", "The layer's gap in HSE06 isn't given, since that is set up only for a layer with a gap of its own whose two faces' vacuum levels differ by under 0.5 eV.", "The cell given is the layer's magnetic one, with 4 times the area of its chemical cell.", "The remaining notes are on the crystal's structure and ground state.", "The magnetic order is undecided, since the states that were compared may fill their orbitals differently.", "In its magnetic order, a distortion strains the crystal by up to 0.7% and shifts atoms by up to 0.02 Å, which is averaged out in the structure that is given."]}, "run_times": {"this_property": ["r²SCAN+rVV10 single point, 13 runs (spin-polarised): from 11 s (12 atoms, 30 k-points, cell with vacuum) to 30 s (24 atoms, 90 k-points) on 16 vCPUs (AMD EPYC), summing to 4.9 min.", "r²SCAN+rVV10 relaxation in a fixed cell, 4 runs (12 atoms, 30 k-points, spin-polarised, cell with vacuum): from 14 s (3 steps) to 18 s (5 steps) on 16 vCPUs (AMD EPYC), summing to 65 s.", "r²SCAN+rVV10 single point with band energies, 3 runs (12 atoms, 30 k-points, spin-polarised, cell with vacuum): from 34 s (bands at 44 k-points) to 67 s (bands at 125 k-points) on 16 vCPUs (AMD EPYC), summing to 2.6 min.", "Together these used 2.3 vCPU-hours."]}}